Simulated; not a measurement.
{"formula": "Ba3Rh2In", "space_group": "P2_1/c", "property": "orbital make-up of the electronic states", "method": {"name": "r²SCAN, with Löwdin's projections of the states", "program": "our DFT code", "known_error": "In our tests on 61 crystals, our DFT code and VASP agreed within 0.05 eV on a centre and 1 point on a share nine times in ten, but another choice of orbitals often changes a share by 10 to 60% of itself, and typically moves a centre by 0.1 eV, or by 0.3 for an early metal's d and 0.7 for a metal's p."}, "notes": ["Our DFT code projects the states on free atoms' orbitals, made orthogonal by Löwdin's method, and our own script averages over energy, so counts and shares are approximate.", "A shell's centre is the mean energy of the middle 80% of its filled states, over all its element's atoms, and its marks are the means around their 10% and 90% points. Its count includes its share of the bonds, so a formally empty shell has one too.", "Energies are from the Fermi level, and states are counted down to −12 eV, or −17 for Ba 5p, In 5s and In 5p. A shell may have gaps between its marks, so its centre is a mean and needn't be a level. Weight in a distant band can pull a mark far out, and the centre too.", "Densities of states are of both spins, and are converged to about 5%, except beside narrow peaks and in dips. Those at the Fermi level are averaged over about 0.1 eV, so beside a steep edge they take in its tail.", "The rest of the states lies in shells that aren't named, such as most elements' outer s, or in no orbital, as between the atoms. Most metals' empty p shells aren't projected on, so their neighbours' counts and shares take in part of that weight.", "The empty d shell of Ba is projected on for the shares, and not for the counts.", "The d shell of Ba is wide enough to take in part of the neighbours' states, so its weight at the Fermi level can be too high.", "These states are calculated without spin–orbit coupling, which would split Ba 5p and In 5p."], "values": {"filled_shells": {"Ba 5p": {"electrons_per_atom": 5.9, "centre_eV": -13.83, "lower_mark_eV": -14.2, "upper_mark_eV": -13.4}, "Rh 4d": {"electrons_per_atom": 8.9, "centre_eV": -1.69, "lower_mark_eV": -2.4, "upper_mark_eV": -1.2}, "In 5s": {"electrons_per_atom": 1.5, "centre_eV": -5.53, "lower_mark_eV": -5.9, "upper_mark_eV": -2.8}, "In 5p": {"electrons_per_atom": 2.4, "centre_eV": -1.83, "lower_mark_eV": -4.1, "upper_mark_eV": -0.3}}, "states_at_the_fermi_level_per_eV_per_atom": 0.47, "mean_states_per_eV_per_atom_in_ranges_from_the_fermi_level": {"−1.5 to 0 eV": 1.06, "−0.3 to 0 eV": 0.62, "0 to 0.3 eV": 0.58, "0 to 1.5 eV": 0.65}, "shares_at_the_fermi_level_percent": {"Ba 5d": 41, "In 5p": 22, "Rh 4d": 16, "In 5s": 1, "the rest": 20}, "states_at_the_fermi_level_per_eV_per_atom_of_its_element": {"Ba 5d": 0.38, "Rh 4d": 0.22, "In 5s": 0.028, "In 5p": 0.61}}, "structure": {"cell": {"a": 9.503, "b": 8.478, "c": 13.424, "beta": 132.54}, "sites": [["Ba", "4e", 0.2096, 0.1567, 0.0519], ["Ba", "4e", 0.2269, 0.0213, 0.7613], ["Ba", "4e", 0.2548, 0.536, 0.8422], ["Rh", "4e", 0.0372, 0.6725, 0.347], ["Rh", "4e", 0.4624, 0.0542, 0.6896], ["In", "4e", 0.325, 0.7606, 0.6021]], "relaxed_in": "r²SCAN", "starting_structure": "a calculated one from the Alexandria database"}, "ground_state": {"method": "r²SCAN", "program": "our DFT code", "energy_above_hull_meV_per_atom": 38, "magnetic_order": "none"}, "notes_on_the_results": {"notes": ["Within 1.5 eV of the Fermi level the density of states, per eV and atom and averaged over about 0.1 eV, is highest (3.82) at the lower end of that range. Within 1.5 eV of the Fermi level it is lowest (0.42) at −0.90 eV."]}, "run_times": {"this_property": ["Our DFT code, r²SCAN single point with density of states, 2 runs (24 atoms, 80 k-points, 392-point k-mesh for the density of states): 6.8 to 8.0 min each on 16 vCPUs (Intel Xeon).", "Of these, the runs added for the analysis of the shells (methods run: r²SCAN) used 2.1 vCPU-hours.", "Of these, the runs added for the analysis of the Fermi level (methods run: r²SCAN) used 1.8 vCPU-hours.", "A calculation may also rest on runs that weren't added for it."]}}